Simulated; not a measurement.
{"formula": "AgAuTe2", "space_group": "P4/mmm", "property": "Mössbauer parameters", "of": {"nucleus": "197Au"}, "method": {"name": "r²SCAN", "program": "dft", "known_error": "In our tests on ten salts, and no alloy, its splittings missed the measured ones by 0.4 mm/s on average, and by as much where they were small."}, "notes": ["The parameters are for atoms at rest. They are calculated with harder PAW data than usual. Velocities are for the γ ray of 77.3 keV. The splitting has the sign of eQVzz, for the ground level's tabulated quadrupole moment Q of +547 mb (Stone, IAEA, INDC(NDS)-0833, 2021).", "Spin–orbit coupling is left out, which can move the gradients at and beside Au and Te. In our tests it moved some heavy elements' by next to nothing, and Bi's in Bi₂Se₃ by over half."], "values": {"sites": {"Au": {"isomer_shift_mm_per_s": null}}}, "structure": {"cell": {"a": 4.097, "c": 5.793}, "sites": [["Ag", "1a", 0, 0, 0], ["Au", "1d", 0.5, 0.5, 0.5], ["Te", "1b", 0, 0, 0.5], ["Te", "1c", 0.5, 0.5, 0]], "relaxed_in": "r²SCAN", "starting_structure": "a calculated one from the Alexandria database"}, "ground_state": {"method": "r²SCAN", "program": "dft", "energy_above_hull_meV_per_atom": 79, "magnetic_order": "none"}, "notes_on_the_results": {"notes": ["At Au the isomer shift comes out as +1.15 mm/s.", "At Au the calculation gives a quadrupole splitting of −0.01 mm/s, from Vzz = −0.138 along c (towards a neighbouring Te) and η = 0 (a coarser mesh of k-points changes it by 0.03 mm/s), with Vzz in 10²¹ V/m². The mesh changes the quadrupole splitting by more than its size, so it isn't given as a value.", "By Löwdin's projections, Au's d orbitals hold 9.65 electrons, and dxy + dx²−y² − (dxz + dyz)/2 − dz² is 0.00, with z along the axis of Vzz. These counts move charge from anions to cations, so they compare only between sites with like neighbours, and to about 0.03 electron. A positive imbalance makes Vzz more positive, but uneven p orbitals, which aren't counted, often outweigh it.", "The isomer shift is against a source in Pt, from the density at the nucleus by a straight line that is fitted to the measured shifts of 12 sites. It misses those by nearly a fifth of their range, so the shift isn't given as a value."]}, "run_times": {"this_property": ["r²SCAN single point with electric field gradients (4 atoms, 10,108 k-points, 800 eV cutoff): 19 s on 16 vCPUs (AMD EPYC).", "r²SCAN single point with electric field gradients (4 atoms, 3,920 k-points, 800 eV cutoff): 88 s on 4 vCPUs (Intel Xeon).", "r²SCAN single point (4 atoms, 2,048 k-points): 34 s on 4 vCPUs (Intel Xeon).", "Together these used 13 vCPU-minutes."]}}